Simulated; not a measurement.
{"material": "amorphous SiO₂/largely crystalline HfO₂ with an oxide layer of 50% Po and 50% Y, at 3.6×10¹⁴ cations/cm²", "family": "thinner and thicker dipole layers between amorphous silica and largely crystalline hafnia", "design": {"dopant": "Y", "codopant": "Po", "share": 50, "cations": 4}, "added_cations_1e14_per_cm2": {"Po": 1.81, "Y": 1.81}, "method": "Learned potentials made this structure. NEP89 quenched the two films, and PET-MAD relaxed them, and then, with every mass set to 25 u, melted the middle of the stack at 5000 K, held it at 3200 K for 4.5 ps, cooled it to 1400 K in 9 ps and then to 100 K, and relaxed it. r²SCAN at 500 eV (PAW, Γ point, dipole correction) then relaxed it for up to 12 steps, towards 0.12 eV/Å. Atoms tagged 0 stayed where the potentials put them, and those tagged 2 moved as one body. The undoped stacks' and crystalline oxides' values were calculated beforehand in the DFT code, with the same PAW files. A threshold shift is the vacuum step of a blank, which is the same stack with a layer of HfO₂, less this stack's. The blank's layer has as many cations as this one. What HSE06 adds to the blank is taken from a blank with eight. No cell was tested for whether bonds still join the silica to the hafnia.", "check_against_measurements": "At this dose the method failed its check. With La, Al and Y, mean shifts from the blank were 0.165 V off, where predicting no shift gives 0.166, though the three came out in the measured order. From the stack with no layer, which wasn't the check's zero, they were 0.05 V off. The measured values were interpolated or scaled from other doses, and the other elements and quantities are unchecked at this one. No measured shift was compared for Po. Measured with Y alone, in other stacks: −0.14 V for 0.1 nm of its oxide, and −0.22 V for 0.7 nm (Zheng et al., IEEE Transactions on Electron Devices, 2022).", "limits": "There is no silicon channel, gate metal or fixed charge, and the layer was put at the interface by hand. The potentials have no explicit long-range electrostatics. PET-MAD's energies favour large dipoles more than r²SCAN's do, so it probably exaggerates differences between layers. The slab's free faces can set its gap. The melt's height is fixed by an assumed volume for each oxide, which the added thickness mostly repeats.", "note": "This is one small glass. Its step scatters from glass to glass by 0.6 to 1.2 V, depending on the layer, so only the mean of many is a prediction. A state's shares are as the DFT code divides it among the atoms, and another division would give other shares.", "zero_of_the_shifts": "The blank only adds HfO₂ to HfO₂, which should shift nothing, yet its vacuum step lies 0.21 ± 0.05 V from that of the stack with no layer, for an unknown cause. So the zero of these shifts is unsure by about that much, and those from the blank were mostly more negative than the measured ones.", "threshold_shift_of_all_cells_V": {"mean": -0.517, "standard_error": 0.073, "cells": 127, "mean_from_the_stack_with_no_layer": -0.297}, "r2SCAN": {"vacuum_step_hafnia_less_silica_eV": -0.661, "slab_gap_eV": 3.581, "highest_filled_state_shares": {"O": 0.95, "Si": 0.0, "Hf": 0.05, "Po": 0.0, "Y": 0.0}, "lowest_empty_state_shares": {"O": 0.48, "Si": 0.03, "Hf": 0.04, "Po": 0.45, "Y": 0.0}, "threshold_shift_V": -0.652, "largest_force_left_eV_per_angstrom": 0.047, "dopants": {"Po": {"effective_coordination_number": 3.4, "oxygen_bond_angstrom": 2.017, "share_of_its_oxygens_on_Si": 0.29, "share_of_its_oxygens_on_Hf": 0.71}, "Y": {"effective_coordination_number": 5.26, "oxygen_bond_angstrom": 2.236, "share_of_its_oxygens_on_Si": 0.44, "share_of_its_oxygens_on_Hf": 0.56}}, "Si_O_Si_bridges": 40, "oxygens_on_one_Si": 16, "O_O_bonds": 0}, "structure_from_the_learned_potentials": {"cell_angstrom": [10.5, 10.5, 28.0], "elements": "O Si O Si O O O Si Si Si Si O O O O O O O Si O O O O O O O O Si Si O O O Si Si Si Si O O O O O Si O Si Si O O Si O O O Si Si Si O O Si O O O O O O O O O O Si Si O O Si O O O O Hf O Hf O Hf O O O O O O O Hf O O O O Hf O Hf Hf Hf Hf Hf O O O O O O O O Hf Hf O O O O O O O O Hf Hf O O Hf O Hf O O Hf O Hf O Hf O O Hf O Hf O Hf Hf O Hf O O Po O O O O O O Y Y Po O", "tags": "11100011011101111000110011011101001011001111000111100000000100000100000112211211111112122112122122112222121111211122211212222222211211212212112211111111111", "positions_angstrom": [[6.608, 6.995, 12.109], [1.233, 0.468, 12.107], [6.146, 2.744, 9.654], [8.991, 2.382, 6.459], [5.299, 9.043, 7.358], [9.316, 6.219, 5.373], [1.98, 0.259, 13.489], [5.066, 8.756, 15.315], [4.609, 7.704, 7.941], [2.237, 3.056, 11.154], [7.216, 0.619, 11.976], [10.462, 8.462, 9.903], [9.418, 9.768, 7.72], [3.557, 8.592, 14.785], [7.343, 5.256, 10.064], [6.362, 4.162, 12.445], [4.149, 5.252, 9.809], [3.86, 3.095, 8.246], [1.38, 1.75, 6.818], [6.755, 5.609, 5.366], [0.634, 8.388, 14.227], [4.451, 7.754, 9.544], [10.026, 8.776, 5.372], [5.055, 3.831, 6.107], [7.066, 2.979, 15.396], [7.982, 1.216, 10.602], [8.08, 2.36, 7.813], [3.593, 6.702, 10.442], [0.459, 6.998, 10.423], [0.405, 7.232, 12.058], [10.437, 7.407, 7.571], [5.794, 1.404, 12.112], [5.292, 5.45, 6.039], [2.692, 6.386, 6.39], [2.651, 0.832, 9.523], [8.342, 5.941, 8.999], [3.729, 6.889, 11.985], [9.821, 5.898, 9.914], [0.071, 2.704, 6.731], [8.96, 0.892, 5.754], [1.919, 3.97, 9.827], [7.077, 8.391, 12.842], [1.985, 6.72, 10.014], [10.229, 8.558, 12.922], [9.948, 10.167, 6.222], [8.339, 5.241, 7.558], [8.464, 3.611, 5.54], [7.274, 1.695, 9.153], [8.671, 8.144, 13.158], [10.372, 10.002, 12.2], [3.345, 1.97, 10.5], [4.161, 2.634, 6.724], [5.199, 0.071, 7.873], [8.218, 5.172, 5.939], [0.951, 0.298, 6.22], [2.693, 2.35, 6.052], [10.4, 7.28, 5.94], [2.547, 5.174, 7.483], [3.906, 0.121, 8.851], [10.086, 0.378, 16.203], [8.208, 7.57, 8.84], [5.4, 6.366, 7.406], [3.919, 6.022, 5.356], [6.625, 0.3, 8.581], [1.715, 1.569, 8.381], [1.885, 10.443, 10.642], [4.995, 1.237, 6.747], [9.597, 8.398, 8.57], [3.162, 4.442, 8.811], [3.12, 7.67, 7.284], [1.366, 6.71, 5.538], [6.025, 4.218, 15.174], [8.386, 2.687, 18.953], [1.924, 9.798, 22.64], [1.926, 6.3, 22.644], [7.765, 1.034, 17.172], [9.686, 4.28, 18.526], [1.923, 2.798, 22.64], [4.435, 0.406, 17.527], [2.285, 5.878, 15.3], [9.64, 1.194, 18.214], [0.173, 5.006, 16.894], [9.482, 2.909, 16.543], [0.184, 6.235, 19.0], [4.626, 3.765, 14.559], [4.33, 4.55, 20.631], [2.85, 4.116, 17.429], [9.579, 4.556, 20.629], [3.075, 8.049, 22.216], [3.155, 6.406, 18.561], [5.45, 9.744, 18.932], [9.583, 8.048, 20.631], [3.294, 3.761, 12.119], [3.072, 1.048, 22.213], [6.85, 1.051, 20.827], [6.913, 6.388, 16.944], [0.489, 9.798, 21.111], [5.74, 6.3, 21.115], [1.736, 6.174, 17.123], [4.402, 8.048, 18.527], [9.576, 1.055, 20.628], [1.604, 4.55, 20.826], [9.616, 9.802, 22.579], [9.614, 2.802, 22.58], [5.731, 6.335, 18.836], [9.617, 6.3, 22.586], [3.172, 9.249, 17.586], [1.569, 3.044, 14.918], [9.928, 8.051, 18.401], [4.404, 4.677, 18.54], [6.854, 4.551, 20.825], [7.91, 4.837, 17.723], [5.604, 3.109, 19.063], [5.57, 4.648, 16.788], [4.326, 1.05, 20.63], [7.177, 6.3, 22.643], [4.367, 9.801, 22.588], [0.82, 7.957, 16.989], [5.11, 3.019, 11.345], [8.321, 1.05, 22.212], [10.429, 9.916, 18.912], [4.367, 6.297, 22.584], [8.326, 8.049, 22.215], [1.609, 8.049, 20.824], [3.072, 4.548, 22.214], [7.173, 2.802, 22.642], [6.857, 8.048, 20.826], [5.736, 2.801, 21.114], [7.175, 9.798, 22.641], [6.95, 2.881, 17.557], [8.268, 7.712, 17.442], [5.737, 9.799, 21.115], [4.998, 2.195, 16.903], [5.304, 7.674, 16.574], [0.487, 2.8, 21.111], [6.895, 5.601, 14.961], [8.324, 4.55, 22.214], [1.601, 1.049, 20.824], [8.539, 1.334, 15.198], [0.489, 6.301, 21.115], [0.4, 2.69, 18.917], [3.299, 2.947, 15.88], [4.332, 8.055, 20.633], [4.363, 2.799, 22.583], [10.372, 4.02, 14.986], [6.23, 8.504, 14.202], [5.339, 10.196, 15.956], [2.757, 1.109, 16.515], [6.882, 9.528, 11.727], [7.89, 0.584, 13.454], [9.499, 2.534, 13.935], [1.592, 9.939, 15.63], [2.442, 7.154, 13.646], [7.816, 5.409, 12.079], [1.041, 2.112, 11.724]]}, "structure_after_r2SCAN": {"cell_angstrom": [10.5, 10.5, 28.0], "elements": "O Si O Si O O O Si Si Si Si O O O O O O O Si O O O O O O O O Si Si O O O Si Si Si Si O O O O O Si O Si Si O O Si O O O Si Si Si O O Si O O O O O O O O O O Si Si O O Si O O O O Hf O Hf O Hf O O O O O O O Hf O O O O Hf O Hf Hf Hf Hf Hf O O O O O O O O Hf Hf O O O O O O O O Hf Hf O O Hf O Hf O O Hf O Hf O Hf O O Hf O Hf O Hf Hf O Hf O O Po O O O O O O Y Y Po O", "tags": "11100011011101111000110011011101001011001111000111100000000100000100000112211211111112122112122122112222121111211122211212222222211211212212112211111111111", "positions_angstrom": [[6.753, 7.176, 11.869], [1.195, 0.558, 11.978], [6.1, 2.768, 9.591], [8.991, 2.382, 6.459], [5.299, 9.043, 7.358], [9.316, 6.219, 5.373], [2.013, 0.435, 13.32], [5.207, 9.243, 15.058], [4.609, 7.704, 7.941], [2.232, 3.082, 11.112], [7.345, 0.816, 11.883], [10.495, 8.488, 9.874], [9.418, 9.768, 7.72], [3.682, 9.06, 14.607], [7.398, 5.239, 10.08], [6.353, 4.312, 12.382], [4.167, 5.238, 9.803], [3.86, 3.095, 8.246], [1.38, 1.75, 6.818], [6.755, 5.609, 5.366], [0.703, 8.656, 14.157], [4.464, 7.752, 9.535], [10.026, 8.776, 5.372], [5.055, 3.831, 6.107], [7.168, 3.421, 15.125], [8.068, 1.402, 10.507], [8.08, 2.36, 7.813], [3.631, 6.693, 10.441], [0.483, 7.034, 10.425], [0.433, 7.335, 12.051], [10.437, 7.407, 7.571], [5.88, 1.518, 12.061], [5.292, 5.45, 6.039], [2.692, 6.386, 6.39], [2.666, 0.853, 9.502], [8.342, 5.941, 8.999], [3.837, 6.898, 11.969], [9.85, 5.94, 9.92], [0.071, 2.704, 6.731], [8.96, 0.892, 5.754], [1.91, 4.0, 9.793], [7.182, 8.546, 12.639], [2.018, 6.738, 10.048], [10.264, 8.688, 12.881], [9.948, 10.167, 6.222], [8.339, 5.241, 7.558], [8.464, 3.611, 5.54], [7.253, 1.738, 9.108], [8.723, 8.257, 13.129], [10.348, 10.103, 12.093], [3.344, 1.988, 10.482], [4.161, 2.634, 6.724], [5.199, 0.071, 7.873], [8.218, 5.172, 5.939], [0.951, 0.298, 6.22], [2.693, 2.35, 6.052], [10.4, 7.28, 5.94], [2.547, 5.174, 7.483], [3.906, 0.121, 8.851], [10.289, 0.93, 15.926], [8.208, 7.57, 8.84], [5.4, 6.366, 7.406], [3.919, 6.022, 5.356], [6.625, 0.3, 8.581], [1.715, 1.569, 8.381], [1.875, 10.452, 10.578], [4.995, 1.237, 6.747], [9.597, 8.398, 8.57], [3.162, 4.442, 8.811], [3.12, 7.67, 7.284], [1.366, 6.71, 5.538], [6.141, 4.662, 14.87], [8.616, 3.261, 18.675], [2.228, 10.382, 22.33], [2.229, 6.884, 22.334], [7.969, 1.573, 16.91], [9.891, 4.844, 18.242], [2.226, 3.381, 22.33], [4.676, 0.945, 17.208], [2.512, 6.283, 15.122], [9.874, 1.768, 17.941], [0.358, 5.553, 16.597], [9.638, 3.446, 16.26], [0.446, 6.798, 18.696], [4.692, 4.249, 14.356], [4.633, 5.134, 20.32], [3.032, 4.647, 17.254], [9.882, 5.139, 20.319], [3.379, 8.632, 21.906], [3.436, 6.963, 18.295], [5.733, 10.306, 18.601], [9.886, 8.631, 20.321], [3.284, 3.78, 12.078], [3.375, 1.632, 21.903], [7.154, 1.634, 20.517], [7.155, 6.912, 16.598], [0.793, 10.382, 20.8], [6.044, 6.883, 20.805], [1.955, 6.67, 16.937], [4.685, 8.601, 18.244], [9.879, 1.638, 20.318], [1.908, 5.134, 20.516], [9.919, 10.386, 22.268], [9.917, 3.386, 22.27], [6.031, 6.884, 18.508], [9.921, 6.883, 22.276], [3.429, 9.79, 17.34], [1.644, 3.466, 14.672], [10.156, 8.612, 18.118], [4.659, 5.233, 18.249], [7.158, 5.135, 20.514], [8.14, 5.373, 17.353], [5.889, 3.7, 18.769], [5.783, 5.217, 16.463], [4.629, 1.633, 20.32], [7.48, 6.883, 22.333], [4.67, 10.384, 22.278], [1.097, 8.486, 16.776], [5.132, 3.116, 11.306], [8.624, 1.634, 21.902], [10.69, 10.48, 18.589], [4.67, 6.881, 22.274], [8.629, 8.633, 21.904], [1.913, 8.633, 20.514], [3.375, 5.131, 21.904], [7.477, 3.385, 22.331], [7.16, 8.632, 20.516], [6.04, 3.385, 20.804], [7.479, 10.382, 22.331], [7.178, 3.428, 17.261], [8.53, 8.21, 17.11], [6.041, 10.382, 20.805], [5.137, 2.782, 16.672], [5.529, 8.196, 16.312], [0.79, 3.384, 20.801], [7.088, 5.986, 14.532], [8.627, 5.134, 21.904], [1.904, 1.633, 20.514], [8.73, 1.856, 14.94], [0.792, 6.884, 20.804], [0.642, 3.277, 18.586], [3.379, 3.476, 15.675], [4.635, 8.639, 20.323], [4.667, 3.383, 22.272], [10.532, 4.557, 14.724], [6.268, 8.803, 13.922], [5.531, 10.714, 15.601], [2.95, 1.597, 16.234], [7.116, 9.729, 11.57], [8.101, 0.9, 13.304], [9.458, 3.221, 13.628], [1.761, 10.366, 15.478], [2.591, 7.581, 13.519], [7.836, 5.523, 12.09], [0.979, 2.17, 11.579]]}, "run_times": ["melt and quench of 2 cells with the learned potential PET-MAD, 64 runs (155 atoms): 2,011 to 4,575 s each on 4 vCPUs (AMD EPYC, Intel Xeon).", "r²SCAN relaxation, 128 runs (155 atoms): 317 to 1,698 s each on 16 vCPUs (AMD EPYC, Intel Xeon).", "HSE06 single point, 4 runs (155 atoms): 602 to 861 s each on 16 vCPUs (AMD EPYC)."]}